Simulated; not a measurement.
{"material": "amorphous Ho₀.₉Ga₀.₁O₁.₅ on GaN", "family": "amorphous insulators on GaN and silicon carbide", "design": {"channel": "GaN", "host": "Ho", "guest": "Ga", "share": 0.1, "nitrogen": 0}, "what": "one cell of amorphous Ho₀.₉Ga₀.₁O₁.₅", "formula": "Ga4Ho36O60", "method": "Quenched from the melt with the learned potential PET-MAD, which also gave the vibrations, and relaxed with its cell in r²SCAN (our DFT code). The gap with vibrations is from one snapshot, so its difference from the gap at rest is noisy. A gap is at Γ. It passes over one filled level for every 20 anions, and up to as many empty ones that are spread over fewer than ten atoms. The optical permittivity is from r²SCAN in VASP.", "check_against_measurements": {"summary": "Barriers for holes were compared with 18 photoemission values from three groups, mostly of simple oxides on GaN. A change of insulator within one group's values was 0.63 eV off, against 1.03 eV for predicting no change, but among the metal oxides alone it was hardly better than predicting no change. Barriers for electrons failed the same check (1.6 eV off, no better than no change), and oxynitrides, the interface's own dipole and the other properties are unchecked.", "properties": {"barrier for holes": {"bar": "missed, with an error in a change of 0.63 eV, where 0.5 was allowed and predicting no change gives 1.03", "least_change_taken_as_resolved": "0.65 eV"}}, "failed": {"barrier for electrons": "an error in a change of 1.63 eV, against a bar of 0.50 and 1.60 for predicting no change"}}, "known_limit": "Against 12 measured cases on GaN and SiC, ten of this method's conduction edges were within about 0.8 eV, as often high as low. MgO's was about 3 eV too low, and that of an oxide of Al and Ti 1.5 eV too high. So a change in the barrier for electrons between insulators was no better than predicting none. Where our DFT code holds a lanthanide's 4f shell in the core, it uses pslibrary's PAW files with an added f projector. That projector was set by agreement with VASP, so a repeat in VASP isn't wholly independent.", "caveats": ["The learned potential treated Ho as Y. DFT has Ho with its 4f shell in the core, so the edges leave out any 4f levels.", "By our own rule, a cell is partly crystallised if its cations' strongest Bragg peak is over half a perfect crystal's. Glassy ones have 0.15 to 0.4 of it, and some lie between.", "The hybrid's gaps of these glasses can miss those of real films by about 2 eV either way. Silica's is 9.9 eV against a measured 8.9 (Afanas'ev and Stesmans, 2000), and MgO's barriers on GaN are 2.3 eV for holes and 0.1 for electrons, against a measured 1.2 and 2.8 (Supardan and colleagues, 2019)."], "quench_ps": 13.8, "partly_crystallised": false, "density_g_cm3": 8.364, "optical_permittivity_zz": 3.864, "gap_ev": {"r2scan": 3.814, "hse06": 4.799, "dielectric_dependent_pbe0": 5.612, "dielectric_dependent_pbe0_with_vibrations": 5.476}, "cations": {"Ga": {"anions_around": 4.25, "median_bond_angstrom": 1.865}, "Ho": {"anions_around": 6.389, "median_bond_angstrom": 2.271}}, "largest_force_left_ev_angstrom": 0.042, "structure_from_learned_potential": {"lattice_angstrom": [[11.319, 0.0, 0.0], [0.0, 11.319, 0.0], [0.0, 0.0, 11.319]], "sites_fractional": [["O", 0.282, 0.0921, 0.589], ["Ho", 0.2151, 0.8842, 0.9152], ["O", 0.3713, 0.7678, 0.9031], ["O", 0.3786, 0.7498, 0.58], ["Ho", 0.1998, 0.4196, 0.0502], ["Ho", 0.2881, 0.1922, 0.7737], ["O", 0.4897, 0.1453, 0.6989], ["Ho", 0.4017, 0.8006, 0.3758], ["O", 0.578, 0.612, 0.6226], ["O", 0.1007, 0.2223, 0.4186], ["Ho", 0.462, 0.1835, 0.501], ["O", 0.3177, 0.3077, 0.205], ["Ho", 0.1724, 0.9103, 0.2063], ["O", 0.3538, 0.6255, 0.2692], ["O", 0.4105, 0.2235, 0.9339], ["Ho", 0.4699, 0.4327, 0.2232], ["Ho", 0.9934, 0.8735, 0.719], ["Ho", 0.1533, 0.3773, 0.5268], ["O", 0.1213, 0.5523, 0.9232], ["Ho", 0.6889, 0.1926, 0.1848], ["O", 0.7802, 0.447, 0.213], ["O", 0.1909, 0.852, 0.7224], ["Ho", 0.726, 0.6268, 0.213], ["Ga", 0.1947, 0.2262, 0.2867], ["O", 0.5833, 0.7001, 0.1027], ["O", 0.0339, 0.7644, 0.2283], ["O", 0.2442, 0.5605, 0.4837], ["O", 0.5427, 0.0843, 0.0985], ["O", 0.0263, 0.7451, 0.5846], ["Ho", 0.164, 0.6286, 0.3142], ["Ho", 0.8316, 0.9693, 0.9498], ["O", 0.0017, 0.0014, 0.3316], ["Ho", 0.9617, 0.3882, 0.2355], ["O", 0.9782, 0.0759, 0.8331], ["O", 0.8048, 0.8177, 0.7898], ["O", 0.5874, 0.5398, 0.3595], ["O", 0.398, 0.8763, 0.1878], ["O", 0.1108, 0.2657, 0.6893], ["O", 0.9519, 0.3558, 0.0071], ["Ho", 0.1531, 0.0235, 0.4624], ["Ho", 0.8804, 0.8614, 0.2857], ["Ho", 0.4282, 0.5013, 0.5411], ["Ga", 0.9886, 0.1579, 0.6912], ["O", 0.2161, 0.8432, 0.3859], ["O", 0.5994, 0.3626, 0.0825], ["O", 0.6025, 0.8089, 0.3441], ["Ho", 0.5295, 0.0451, 0.8807], ["O", 0.6004, 0.5747, 0.8666], ["Ho", 0.7054, 0.7214, 0.9446], ["Ho", 0.3565, 0.1312, 0.1084], ["O", 0.202, 0.7686, 0.0755], ["O", 0.7984, 0.8342, 0.1161], ["O", 0.6632, 0.3331, 0.8339], ["O", 0.7219, 0.0125, 0.2989], ["O", 0.1671, 0.2843, 0.9132], ["O", 0.3826, 0.4948, 0.048], ["O", 0.8364, 0.1242, 0.0618], ["Ho", 0.467, 0.6839, 0.7638], ["Ho", 0.0303, 0.1742, 0.0074], ["O", 0.4705, 0.9767, 0.4689], ["O", 0.8301, 0.2563, 0.3259], ["O", 0.7253, 0.8784, 0.5465], ["Ga", 0.6324, 0.969, 0.4366], ["O", 0.2643, 0.0799, 0.2905], ["O", 0.0916, 0.5278, 0.1658], ["Ho", 0.5973, 0.9003, 0.1586], ["O", 0.5907, 0.3565, 0.578], ["Ho", 0.7813, 0.4249, 0.9856], ["Ho", 0.947, 0.591, 0.5153], ["O", 0.8544, 0.4929, 0.8149], ["Ho", 0.3838, 0.6961, 0.081], ["O", 0.6713, 0.1198, 0.5053], ["O", 0.8324, 0.6899, 0.3688], ["O", 0.54, 0.877, 0.7411], ["Ho", 0.6815, 0.2047, 0.6842], ["O", 0.0943, 0.264, 0.1667], ["O", 0.3383, 0.0165, 0.8378], ["Ho", 0.8705, 0.1179, 0.4432], ["O", 0.8272, 0.6089, 0.0408], ["Ho", 0.6732, 0.69, 0.4816], ["O", 0.9987, 0.0279, 0.5879], ["O", 0.036, 0.4786, 0.3917], ["O", 0.3417, 0.3323, 0.5103], ["O", 0.7163, 0.047, 0.7898], ["O", 0.1869, 0.0376, 0.0509], ["Ho", 0.2028, 0.6639, 0.6441], ["Ho", 0.3733, 0.9348, 0.6536], ["Ho", 0.6992, 0.3812, 0.4128], ["Ho", 0.0341, 0.4243, 0.8159], ["O", 0.8648, 0.2325, 0.6139], ["Ga", 0.6952, 0.9045, 0.7057], ["O", 0.011, 0.8439, 0.9207], ["O", 0.5578, 0.2787, 0.3215], ["O", 0.6398, 0.9076, 0.9664], ["O", 0.3537, 0.5333, 0.7164], ["Ho", 0.6971, 0.4853, 0.7094], ["Ho", 0.0245, 0.679, 0.0408], ["O", 0.7777, 0.5193, 0.5359], ["Ho", 0.4984, 0.3941, 0.9247], ["O", 0.0701, 0.5099, 0.6465]]}, "structure_after_r2scan": {"lattice_angstrom": [[11.313, 0.069, 0.187], [0.069, 10.903, 0.007], [0.187, 0.007, 11.554]], "sites_fractional": [["O", 0.2615, 0.0779, 0.5696], ["Ho", 0.2168, 0.8799, 0.9127], ["O", 0.4021, 0.8073, 0.9126], ["O", 0.3787, 0.7591, 0.548], ["Ho", 0.2044, 0.4188, 0.0403], ["Ho", 0.2737, 0.1992, 0.7416], ["O", 0.4743, 0.1285, 0.6914], ["Ho", 0.4037, 0.8095, 0.3618], ["O", 0.5679, 0.6142, 0.6241], ["O", 0.0872, 0.2572, 0.3917], ["Ho", 0.4409, 0.1797, 0.5067], ["O", 0.3205, 0.2955, 0.2043], ["Ho", 0.1675, 0.9088, 0.198], ["O", 0.3671, 0.632, 0.2592], ["O", 0.4565, 0.1739, 0.9696], ["Ho", 0.4545, 0.4431, 0.2426], ["Ho", 0.9971, 0.8759, 0.7262], ["Ho", 0.1468, 0.3835, 0.523], ["O", 0.1246, 0.5562, 0.9271], ["Ho", 0.7256, 0.2084, 0.1904], ["O", 0.8174, 0.4083, 0.1694], ["O", 0.1937, 0.8352, 0.7218], ["Ho", 0.7334, 0.5882, 0.2066], ["Ga", 0.1866, 0.2152, 0.2698], ["O", 0.5996, 0.6922, 0.111], ["O", 0.0335, 0.7631, 0.2196], ["O", 0.2625, 0.5357, 0.4599], ["O", 0.5668, 0.0979, 0.184], ["O", 0.034, 0.7829, 0.5537], ["Ho", 0.17, 0.6267, 0.3014], ["Ho", 0.8257, 0.9776, 0.9474], ["O", 0.9979, 0.9993, 0.3393], ["Ho", 0.9779, 0.38, 0.2628], ["O", 0.9744, 0.0687, 0.8258], ["O", 0.8091, 0.813, 0.7845], ["O", 0.609, 0.5369, 0.3539], ["O", 0.4104, 0.8926, 0.176], ["O", 0.0899, 0.2757, 0.6862], ["O", 0.9711, 0.335, 0.9405], ["Ho", 0.1311, 0.9779, 0.4671], ["Ho", 0.8781, 0.8574, 0.2818], ["Ho", 0.4253, 0.4847, 0.5556], ["Ga", 0.9677, 0.1663, 0.6931], ["O", 0.2117, 0.8189, 0.3689], ["O", 0.598, 0.3682, 0.1204], ["O", 0.6025, 0.8202, 0.3438], ["Ho", 0.5025, 0.0033, 0.8701], ["O", 0.591, 0.5866, 0.8673], ["Ho", 0.7092, 0.7164, 0.9478], ["Ho", 0.3867, 0.1048, 0.1385], ["O", 0.2137, 0.7604, 0.0738], ["O", 0.8094, 0.8543, 0.1102], ["O", 0.6699, 0.3347, 0.8484], ["O", 0.7474, 0.0171, 0.3178], ["O", 0.2014, 0.2817, 0.9025], ["O", 0.3848, 0.4935, 0.0468], ["O", 0.8427, 0.1375, 0.0548], ["Ho", 0.4584, 0.6839, 0.7675], ["Ho", 0.0545, 0.1672, 0.9861], ["O", 0.4667, 0.9827, 0.4617], ["O", 0.822, 0.2706, 0.3512], ["O", 0.726, 0.8841, 0.5407], ["Ga", 0.63, 0.9778, 0.4343], ["O", 0.2498, 0.0643, 0.2972], ["O", 0.0929, 0.5185, 0.1656], ["Ho", 0.6173, 0.9048, 0.1659], ["O", 0.5836, 0.3662, 0.6164], ["Ho", 0.8082, 0.41, 0.973], ["Ho", 0.9376, 0.6163, 0.5123], ["O", 0.8577, 0.5124, 0.8117], ["Ho", 0.4017, 0.7012, 0.0768], ["O", 0.652, 0.1433, 0.5014], ["O", 0.8236, 0.6801, 0.3554], ["O", 0.5394, 0.8664, 0.7221], ["Ho", 0.6583, 0.2011, 0.6976], ["O", 0.0901, 0.2613, 0.1492], ["O", 0.3131, 0.0196, 0.8148], ["Ho", 0.8593, 0.1121, 0.453], ["O", 0.8353, 0.6059, 0.0369], ["Ho", 0.6617, 0.6864, 0.4735], ["O", 0.9863, 0.0322, 0.5917], ["O", 0.0353, 0.5078, 0.3951], ["O", 0.3213, 0.3209, 0.5908], ["O", 0.7025, 0.0381, 0.7921], ["O", 0.1946, 0.0293, 0.0482], ["Ho", 0.2077, 0.677, 0.603], ["Ho", 0.3706, 0.9359, 0.6412], ["Ho", 0.6799, 0.3696, 0.4505], ["Ho", 0.0427, 0.4477, 0.8015], ["O", 0.8382, 0.2319, 0.6214], ["Ga", 0.6985, 0.8973, 0.6997], ["O", 0.0141, 0.8438, 0.9211], ["O", 0.4919, 0.3365, 0.3983], ["O", 0.6366, 0.909, 0.9748], ["O", 0.3283, 0.5627, 0.7052], ["Ho", 0.695, 0.4947, 0.7201], ["Ho", 0.0246, 0.6792, 0.0424], ["O", 0.7735, 0.5234, 0.5419], ["Ho", 0.5116, 0.3617, 0.962], ["O", 0.0665, 0.5338, 0.6291]]}, "run_times": ["r²SCAN and HSE06 on the channel's crystal in our DFT code (4 atoms): 11 s on 16 vCPUs (Intel Xeon).", "melt, quench and vibrations of the glass with PET-MAD, 6 runs (100 atoms): 1,534 to 1,810 s each on 4 vCPUs (AMD EPYC).", "r²SCAN relaxation of the glass in our DFT code, 6 runs (100 atoms): 187 to 495 s each on 16 vCPUs (AMD EPYC, Intel Xeon).", "levels of the glass in our DFT code, once with HSE06 and twice with dielectric-dependent PBE0, 6 runs (100 atoms): 275 to 605 s each on 16 vCPUs (AMD EPYC, Intel Xeon).", "melt and quench of the insulator on the channel with PET-MAD, 10 runs (282 atoms): 1,036 to 2,032 s each on 16 vCPUs (AMD EPYC, Intel Xeon).", "r²SCAN relaxation of the stack in our DFT code, 10 runs (372 atoms): 515 to 974 s each on 16 vCPUs (Intel Xeon)."]}